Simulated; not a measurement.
{"formula": "SrMnRuGe2", "space_group": "I-4m2", "property": "Bader charges", "method": {"name": "r²SCAN, with Bader's analysis of the density", "program": "our DFT code", "known_error": "In our tests on over 100 crystals, our DFT code's and VASP's mean charges of an element differed by 0.01 e in the median, and by about 0.3 e at most, in perchlorates, where our DFT code's match a calculation with all the electrons."}, "notes": ["A Bader charge is not an oxidation state: in a salt it's usually smaller, and in an alloy it also counts how the atoms share the space.", "Our own script averages the atoms' charges, and gives any maximum of the density on a bond between two like atoms of a non-metal or metalloid to those atoms.", "Electrons between the atoms, as in an electride, count as an atom's unless the density has a maximum there.", "The remaining notes are on the crystal's structure and ground state.", "r²SCAN can give a metal moments that are too large, or that the real one lacks, and can choose the wrong order."], "structure": {"cell": {"a": 4.131, "c": 11.3}, "sites": [["Sr", "2a", 0, 0, 0], ["Mn", "2c", 0, 0.5, 0.25], ["Ru", "2d", 0, 0.5, 0.75], ["Ge", "4e", 0, 0, 0.3713]], "relaxed_in": "r²SCAN", "starting_structure": "a calculated one from the Alexandria database"}, "values": {"mean_charges_e": {"Sr": 1.38, "Mn": 0.55, "Ru": -0.61, "Ge": -0.66}, "mean_basin_volumes_Å3": {"Sr": 18.0, "Mn": 13.6, "Ru": 21.0, "Ge": 21.9}}, "ground_state": {"method": "r²SCAN", "program": "our DFT code", "energy_above_hull_meV_per_atom": 33, "magnetic_order": "ferromagnetic"}, "run_times": {"this_property": ["Our DFT code, r²SCAN single point with Bader charges (5 atoms, 1,152 k-points, spin-polarised): 64 s on 4 vCPUs (AMD EPYC)."]}}